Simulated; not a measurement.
{"formula": "BaSi2O5", "space_group": "C2/c", "property": "point defect", "of": {"defect": "Cr on Si's site", "site": ["Si", "8f", 0.0664, 0.1069, 0.7711]}, "method": {"name": "HSE06 supercell at one k-point, with the atoms held where r²SCAN left them after a search in PBEsol, and corrected for its size", "program": "VASP 6.6.1, with our DFT code for the band gap and the permittivities, and pydefect 0.10.1 for the correction", "known_error": "Twelve levels of V to Ni in five semiconductors, none an oxide or halide, lay 0.2 eV too near the valence band on average and up to 0.75."}, "notes": ["Only the nearest neighbours are listed, so longer bonds may be left out.", "The remaining notes are on the crystal's structure and ground state.", "The gap in r²SCAN is typically 20 to 30% too narrow, by our tests."], "caution": "Some of these results are doubtful; see the notes after them.", "values": {"host_band_gap_eV": 6.57, "stable_charges": [2, 1, 0, -1, -2], "transition_levels": [{"charges": "+2/+1", "above_valence_band_eV": 0.14, "below_conduction_band_eV": 6.43}, {"charges": "+1/0", "above_valence_band_eV": 1.63, "below_conduction_band_eV": 4.95}, {"charges": "0/-1", "above_valence_band_eV": 4.07, "below_conduction_band_eV": 2.5}, {"charges": "-1/-2", "above_valence_band_eV": 5.79, "below_conduction_band_eV": 0.79}]}, "structure": {"cell": {"a": 23.231, "b": 4.657, "c": 13.655, "beta": 97.53}, "sites": [["Ba", "4a", 0, 0, 0], ["Ba", "8f", 0.1638, 0.4523, 0.4362], ["Si", "8f", 0.0664, 0.1069, 0.7711], ["Si", "8f", 0.1022, 0.4116, 0.1504], ["Si", "8f", 0.237, 0.3758, 0.1795], ["O", "4e", 0, 0.77, 0.25], ["O", "8f", 0.0705, 0.4665, 0.5498], ["O", "8f", 0.0693, 0.1217, 0.1807], ["O", "8f", 0.0864, 0.0064, 0.3789], ["O", "8f", 0.1077, 0.3792, 0.7476], ["O", "8f", 0.1687, 0.322, 0.1355], ["O", "8f", 0.2297, 0.0072, 0.9061], ["O", "8f", 0.2369, 0.4354, 0.7806]], "relaxed_in": "r²SCAN", "starting_structure": "a measured one from the Crystallography Open Database"}, "ground_state": {"method": "r²SCAN", "program": "our DFT code", "energy_above_hull_meV_per_atom": 0, "magnetic_order": "none"}, "notes_on_the_results": {"notes": ["Charges from +2 to −4 were calculated, in a supercell of 96 atoms whose images lie 9.3 Å apart. There, at one mean-value k-point, away from Γ, VASP relaxed 47 defect structures with PBEsol, and then, with r²SCAN, the best at each charge that the defect held. A relaxation stops, often at its first step in the second functional, once it is predicted to gain under 4 meV more in the first or 8 meV in the second, and that gain is counted. One that runs out of steps may have up to 50 meV left. The size correction (after Kumagai and Oba) uses a static permittivity of 6.7 to 9.2 by axis. Of three sites it is on the one that is lowest at a charge of +2, by 0.08 and 0.13 eV in PBEsol. Its other charges were started only there, and on another site its levels may differ.", "VASP then ran HSE06 on seven of the defect's structures and on the perfect cell, with the atoms held. Those are the states that were stable in r²SCAN or might become so, with any other spin that lay lowest in PBEsol but that neither of the two could hold, and the hybrid hasn't tested any other charge. The valence-band top is the perfect cell's highest level, moved by r²SCAN's step from its k-point to the true top, and the gap of 6.6 eV is HSE06's by our DFT code.", "As the Fermi level rises through the gap, the defect's charge goes from +2 to +1, then 0, then −1, then −2. (+2/+1) lies 0.14 eV above the valence-band top and 6.43 eV below the conduction-band bottom. (+1/0) lies 1.63 eV above the valence-band top and 4.95 eV below the conduction-band bottom. (0/−1) lies 4.07 eV above the valence-band top and 2.50 eV below the conduction-band bottom. (−1/−2) lies 5.79 eV above the valence-band top and 0.79 eV below the conduction-band bottom.", "Counting from the valence-band top, the study from r²SCAN's energies, in the same gap, has (+2/+1) at 0.78 eV; (+1/0) at 2.09 eV; (0/−1) at 4.38 eV; (−1/−2) at 5.93 eV.", "At a charge of +2, it has 4 O at 1.57 to 1.69 Å, where Si had 4 O at 1.58 to 1.65 Å. At a charge of +1, with one unpaired electron and 88% of the atoms' spin on one Cr, it has 4 O at 1.60 to 1.73 Å, where Si had 4 O at 1.58 to 1.65 Å. At a charge of 0, with two unpaired electrons and 95% of the atoms' spin on one Cr, it has 4 O at 1.66 to 1.80 Å, where Si had 4 O at 1.58 to 1.65 Å. At a charge of −1, with three unpaired electrons and 96% of the atoms' spin on one Cr, it has 4 O at 1.78 to 1.93 Å, where Si had 4 O at 1.58 to 1.65 Å. At a charge of −2, with four unpaired electrons and 95% of the atoms' spin on one Cr, it has 4 O at 1.86 to 2.10 Å, where Si had 4 O at 1.58 to 1.65 Å, and lies 0.4 Å off the site.", "In HSE06 some of the charge is in a band at a charge of −4, so that state is left out.", "At a charge of +2, HSE06 leaves a force of 1.0 eV/Å, net of any in the perfect cell, on an atom, so that state might gain up to some tenths of an eV by relaxing.", "At a charge of 0 and −2 at least one starting structure didn't settle, or rearranged the whole cell, and is left out. Where Cr has a partly filled d or f shell, its levels are less sure, since its structures and spins come from semilocal functionals, and a hybrid too can misplace such a shell. That near the valence-band top, and at so high a charge, (+2/+1) may not lie in the gap at all, given the error of the correction for the cell's size.", "In the study in r²SCAN, the last hole at a charge of +2 is bound hardly more deeply, if at all, than one that traps itself in the perfect crystal, which gains 1.19 eV with its self-interaction avoided. So it may belong or pass to the host, and that charge may not be stable. HSE06 often makes so wide a gap too narrow, by a few tenths of an eV or, in the widest, by over 2 eV, so levels may lie further from one edge or both than is given, and one just inside the true gap may be missed.", "Another form of this crystal is 5 meV per atom lower, so this one may be unstable to a distortion that this supercell can't hold."]}, "run_times": {"this_property": ["Our DFT code, r²SCAN single point (48 atoms, 15 k-points): 13 s on 16 vCPUs (AMD EPYC).", "Our DFT code, HSE06 single point (48 atoms, 10 k-points): 2.6 min on 32 vCPUs (AMD EPYC).", "Our DFT code, r²SCAN single point with band energies (48 atoms, 48 k-points, bands at 4 k-points): 21 s on 16 vCPUs (AMD EPYC).", "Our DFT code, r²SCAN DFPT Γ-point phonons, permittivity and Born charges with their ground state (48 atoms, 15 k-points, further k-points of its own for the field's response): 2.3 min on 16 vCPUs (AMD EPYC).", "pydefect, finite-size charge corrections, 46 runs: 2 to 4 s each on 4 vCPUs, summing to 1.8 min.", "Its runs, timed or not, include those on the perfect crystal, and the semilocal search for the defect's structures."]}}